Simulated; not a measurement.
{"formula": "Ta2Si", "space_group": "I4/mcm", "property": "Bader charges", "method": {"name": "r²SCAN, with Bader's analysis of the density", "program": "our DFT code", "known_error": "In our tests on over 100 crystals, our DFT code's and VASP's mean charges of an element differed by 0.01 e in the median, and by about 0.3 e at most, in perchlorates, where our DFT code's match a calculation with all the electrons."}, "notes": ["A Bader charge is not an oxidation state: in a salt it's usually smaller, and in an alloy it also counts how the atoms share the space.", "Our own script averages the atoms' charges, and gives any maximum of the density on a bond between two like atoms of a non-metal or metalloid to those atoms.", "Electrons between the atoms, as in an electride, count as an atom's unless the density has a maximum there.", "The values leave out spin–orbit coupling."], "values": {"mean_charges_e": {"Ta": 0.69, "Si": -1.37}, "mean_basin_volumes_Å3": {"Ta": 16.0, "Si": 16.1}}, "structure": {"cell": {"a": 6.169, "c": 5.048}, "sites": [["Ta", "8h", 0.1636, 0.6636, 0], ["Si", "4a", 0, 0, 0.25]], "relaxed_in": "r²SCAN", "starting_structure": "a calculated one from the Materials Project"}, "ground_state": {"method": "r²SCAN", "program": "our DFT code", "energy_above_hull_meV_per_atom": 0, "magnetic_order": "none"}, "notes_on_the_results": {"notes": ["The remaining notes are on the crystal's structure and ground state.", "Spin–orbit coupling takes the ground state's density of states at the Fermi level from 0.47 to 0.37 per eV per atom."]}, "run_times": {"this_property": ["Our DFT code, r²SCAN single point with Bader charges (6 atoms, 10×10×10 k-mesh): 22 s on 4 vCPUs (Intel Xeon)."]}}